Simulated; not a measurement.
{"formula": "Na2SrMnV2O8", "space_group": "P2_1/c", "property": "magnetic ordering temperature, exchange couplings and magnons", "method": {"name": "r²SCAN+U (U = 1.7 eV on Mn and 1 eV on V) fit to collinear orders' energies, with a classical Monte Carlo", "program": "The DFT code and UppASD 6.0.2", "known_error": "On oxides and fluorides with a U it was mostly too low, and came within a quarter of the measured ordering temperature for 7 of 9 in our first test but only 1 of 11 in a second, where it gave 0.1 to 2 times the measured one, and it was far too high for a ferromagnetic iodide."}, "notes": ["These values belong to the calculated collinear order, which may well not be the real one, and another order would have others.", "The couplings are from the energies of collinear orders, with the relaxed crystal held. 13 runs were made, in cells of up to 112 atoms. The k-meshes have 8 to 16 points.", "The model leaves out anisotropy, which can hold a collinear order against a small gain.", "The Curie–Weiss temperature is much rougher than an ordering temperature, and can have the wrong sign where couplings compete.", "A coupling's neighbours are the number of such pairs that an atom of its first site has, on average.", "With the same couplings, quantum spins S would have mean-field and Curie–Weiss temperatures (S + 1)/S times as large as these classical ones.", "With a U the couplings and magnons may still be too strong. Classical spins order too low, which can hide that in the temperature.", "An element's sites are numbered as they come in the structure.", "The remaining notes are on the crystal's structure and ground state.", "In our tests on oxides of divalent Mn or Ni, the gap in r²SCAN with a U was mostly too narrow, by up to 1.8 eV.", "r²SCAN+U can choose the wrong magnetic order, or give one to a crystal that really has none."], "caution": "Some of these results are doubtful; see the notes after them.", "values": {"curie_temperature_K": null, "mean_field_temperature_K": 9.4, "curie_weiss_temperature_K": 7.8, "model_keeps_the_order": false, "magnon_bandwidth_meV": null, "mean_spins_with_what_they_induce_μB": {"Mn1": 5.0, "Mn2": 5.0}, "chief_couplings": [{"pair": "Mn1–Mn1", "distance_Å": 5.55, "neighbours": 4, "J_meV": 0.34}, {"pair": "Mn1–Mn1", "distance_Å": 5.55, "neighbours": 2, "J_meV": 0.13}, {"pair": "Mn2–Mn2", "distance_Å": 5.55, "neighbours": 4, "J_meV": 0.42}, {"pair": "Mn2–Mn2", "distance_Å": 5.55, "neighbours": 2, "J_meV": 0.38}, {"pair": "Mn1–Mn2", "distance_Å": 6.88, "neighbours": 2, "J_meV": -0.01}, {"pair": "Mn1–Mn2", "distance_Å": 8.84, "neighbours": 4, "J_meV": 0.0}]}, "structure": {"cell": {"a": 13.763, "b": 5.542, "c": 9.631, "beta": 90.06}, "sites": [["Na", "4e", 0.084, 0.0308, 0.3182], ["Na", "4e", 0.415, 0.5282, 0.1489], ["Sr", "4e", 0.2493, 0.567, 0.4582], ["Mn", "2a", 0, 0, 0], ["Mn", "2b", 0.5, 0, 0], ["V", "4e", 0.1363, 0.0215, 0.6467], ["V", "4e", 0.3632, 0.0387, 0.3159], ["O", "4e", 0.0733, 0.0155, 0.8011], ["O", "4e", 0.0852, 0.6853, 0.0352], ["O", "4e", 0.1244, 0.1888, 0.0823], ["O", "4e", 0.246, 0.0223, 0.3639], ["O", "4e", 0.2515, 0.5604, 0.1831], ["O", "4e", 0.3801, 0.0009, 0.1395], ["O", "4e", 0.4091, 0.1849, 0.8626], ["O", "4e", 0.4263, 0.6784, 0.9074]], "relaxed_in": "r²SCAN+U (U = 1.7 eV on Mn and 1 eV on V)", "starting_structure": "a measured one from the Crystallography Open Database"}, "ground_state": {"method": "r²SCAN+U", "program": "dft", "energy_above_hull_meV_per_atom": 0, "magnetic_order": "ferromagnetic", "kind_of_order_is_decided_in_this_method": false}, "notes_on_the_results": {"notes": ["They are fitted to E = −Σ J e·e over pairs of unit vectors, so a positive J favours parallel spins. There are 7 couplings, out to 8.8 Å, which take in those of longer bonds. The fit has no separate term for 4 bonds within that reach, the shortest at 8.84 Å, so their couplings are either missing or taken in by others. The fit misses the energies by 0.00 meV per spin, where those energies span 1.5 meV per spin.", "All of one atom's couplings add up to: Mn1 +1.60, Mn2 +2.43 meV.", "Cooled in UppASD, the model ends in another collinear order, 0.01 meV per spin below this order. That gain is 0.7% of the cooled state's energy. In that state the Mn1–Mn2 pairs at 6.88 Å that are parallel in this order have a mean cosine of −1.00, and the Mn1–Mn2 pairs at 8.84 Å that are parallel in this order have a mean cosine of −1.00.", "In a classical Monte Carlo (UppASD) the cooled state orders at 3.6 K, against 9.4 K in mean field. Since that state isn't the collinear order that was calculated, only the mean-field figure, which is nearly the same for both, is given as a value. In one direction its order has next to no stiffness, since its layers or chains are hardly coupled or since couplings cancel, and a lone layer or chain of such spins never quite orders. So the Monte Carlo's figure is only an estimate: the temperature at which the order spreads across the finite sample that was simulated, or across one of its layers. Whether and where the real crystal orders would depend on its anisotropy and on quantum fluctuations, which are left out.", "The remaining notes are on the crystal's structure and ground state.", "The magnetic order is undecided, since the lowest states are too close to rank with confidence."]}, "run_times": {"this_property": ["r²SCAN+U single point, 13 runs (spin-polarised): from 16 s (56 atoms, 16 k-points) to 2.7 min (112 atoms, 8 k-points) on 16 vCPUs, summing to 15 min.", "UppASD, classical Heisenberg Monte Carlo temperature scan with the model's ground state (4 spins and 24 couplings per cell, supercells of some thousands of spins): 39 s on 16 vCPUs (AMD EPYC).", "Together these used 4.1 vCPU-hours."]}}